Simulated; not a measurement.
{"formula": "K6BrF5", "space_group": "C2/m", "property": "Bader charges", "method": {"name": "r²SCAN, with Bader's analysis of the density", "program": "our DFT code", "known_error": "In our tests on over 100 crystals, our DFT code's and VASP's mean charges of an element differed by 0.01 e in the median, and by about 0.3 e at most, in perchlorates, where our DFT code's match a calculation with all the electrons."}, "notes": ["A Bader charge is not an oxidation state: in a salt it's usually smaller, and in an alloy it also counts how the atoms share the space.", "Our own script averages the atoms' charges, and gives any maximum of the density on a bond between two like atoms of a non-metal or metalloid to those atoms.", "The remaining notes are on the crystal's structure and ground state.", "The gap of a halide in r²SCAN is typically 25 to 35% too narrow, by our tests."], "values": {"mean_charges_e": {"K": 0.86, "Br": -0.79, "F": -0.88}, "mean_basin_volumes_Å3": {"K": 20.4, "Br": 39.8, "F": 19.5}}, "structure": {"cell": {"a": 6.871, "b": 11.816, "c": 6.814, "beta": 110.07}, "sites": [["K", "4i", 0.2701, 0, 0.7207], ["K", "8j", 0.2208, 0.3137, 0.7427], ["Br", "2a", 0, 0, 0], ["F", "2d", 0, 0.5, 0.5], ["F", "4g", 0, 0.3312, 0], ["F", "4h", 0, 0.1623, 0.5]], "relaxed_in": "r²SCAN", "starting_structure": "a calculated one from the Alexandria database"}, "ground_state": {"method": "r²SCAN", "program": "our DFT code", "energy_above_hull_meV_per_atom": 63, "magnetic_order": "none"}, "run_times": {"this_property": ["Our DFT code, r²SCAN single point with Bader charges (12 atoms, 180 k-points): 10 s on 4 vCPUs (AMD EPYC)."]}}